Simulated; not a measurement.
{"film": "amorphous In–Ga–Zn oxide (In:Ga:Zn = 2:1:2)", "defect": "one added H", "method": "Plane-wave PAW DFT in VASP 6.6.1, with the potentials In_d, Ga_d_GW, Zn, O and H, at 450 eV, in a periodic amorphous cell of about 72 metal atoms, made self-consistent at the one k-point (¼, ¼, ¼). Each run begins with a rough one in PBEsol, which in a charged cell gives a BRMIX warning, as it starts from neutral atoms. Every run is a single point at a structure that r²SCAN relaxed in our DFT code, in a cell that a learned potential had quenched. A defect's structure is a minimum from a search about one site. It needn't be the lowest there, nor its charge the stable one. The cell has one defect for about 100 O, and a uniform background cancels any charge. Its O are matched to the perfect film's by the least movement, which also names any vacant site, and a distance from the defect is from the nearest of that site and its H. r²SCAN and LAK are meta-GGAs, and HSE06 is a screened hybrid. A quadrupole coupling, as NMR sees it, is C_Q = eQV_zz/h, where V_zz is the largest principal value in size of the electric field gradient at the nucleus, with the atoms at rest and no spin. η is that tensor's asymmetry, from 0 to 1, and near 1 the sign of C_Q means little. Q is 2.85783 for ²H, −25.58 for ¹⁷O, 772 for ¹¹⁵In, 107 for ⁷¹Ga and 122 for ⁶⁷Zn, in mb (Pyykkö, Mol. Phys. 116, 1328, 2018), the last good to 8%. The cores are frozen, so their polarisation is left out. The atoms described are any H, any hydroxyl's O, the nearest metal to any H on metal and, where electrons are trapped, the nearby metal or pair of metals whose spheres gain most s electrons in r²SCAN. Beside an H, those must also match the metals that hold the electrons in our DFT code. If that leaves no O or no metal, the most changed one is added, which is that within 4 Å whose 1s level the defect moves most, up or down. In, Ga and Zn count as bonded to O within 2.65, 2.35 and 2.5 Å, and to H within 2.45, 2.2 and 2.25, and H to O within 1.3.", "film's_making": "The film is modelled by 7 cubic, periodic and stoichiometric cells of 161 atoms, with no surface and no hydrogen of their own. A learned potential cooled each from a melt, at 10 K/ps from 1,900 to 700 K, at no pressure. 1 more of this film's cells was dropped for beginning to crystallise. r²SCAN relaxed the cells to zero pressure, though a cube keeps a shear stress of about 1 GPa, and aged them: it put a vacancy (neutral, and +2) or a proton at each O, or a hydride beside each metal atom, relaxed, undid that and relaxed again, and kept any form that was over 0.04 eV lower with no O–O or metal–metal bond. A wider search can still find lower ones. A sputtered or ALD film isn't made so, and its structure may differ.", "known_errors": "Against PySCF's r²SCAN with all electrons in 11 small molecules, the gradients at In, Ga and Zn were on average 10 to 12% too small with the usual potentials, and 2 to 4% with semicore ones, which free the next s and p shells. With either they were about 4% too small at O, and 3% too large at H. In four cells of amorphous InGaZnO₄, semicore potentials raised In's by 10%, Ga's by 9% and Zn's by 4%. No value here is corrected for that. In five defects' cells with the usual potentials, a cutoff of 600 eV or four k-points moved an element's in r²SCAN by under 1% on average. No larger cell was tried, and no second code has repeated a film.", "lab_check": "Against seven measured couplings of Zn, Ga and O in crystalline oxides and hydroxides, r²SCAN's median miss was 20%, which misses our bar of 15%, LAK's 20% and HSE06's 18%. r²SCAN's were 20 to 26% too small at three Ga, 43% at the one Zn, and up to 17% too large at three O. With semicore potentials, which we tried afterwards, its median miss was 18%. We found none at In or H, or in a film.", "series": "Quadrupole couplings: added H atoms in amorphous In–Ga–Zn oxide (In:Ga:Zn = 2:1:2)", "cell": {"name": "cell 5, site 157, from a search of the whole cell", "atoms_with_no_defect": "In28 Ga14 Zn28 O91", "side_Å": 12.76, "film's_density_g/cm³": 6.03}, "charge": "−1", "hydrogen_is": "a hydroxyl", "atoms_within_4_Å_of_the_defect_or_described_below,_by_their_numbers_in_this_cell,_xyz_in_Å": "H 161: 0.00 0.00 0.00; O 98: -1.01 0.06 0.18; O 138: 1.49 -0.07 -0.07; In 9: 1.66 1.62 1.16; In 13: -1.99 -1.21 -1.39; Ga 39: -2.15 1.68 -0.05; In 7: -1.34 0.21 2.45; O 140: -0.12 1.99 2.12; In 12: 2.13 0.39 -2.04; O 157: 0.72 1.88 -2.19; In 18: 2.58 -1.94 0.18; O 74: -0.54 -1.35 -2.91; O 76: -2.71 0.87 -1.59; O 79: -0.02 -1.20 3.20; O 91: -2.89 1.35 1.63; O 112: -1.20 -3.27 -0.98; O 111: -2.85 -1.59 1.68; O 119: 1.44 -3.20 1.35; O 152: 2.59 0.85 2.79; In 0: 0.59 -3.09 -2.33; O 78: 2.20 3.28 0.12; O 135: 3.12 -1.56 -1.90", "about_this_form": ["Unlike most, this form came from a search of the whole cell, and its H lies within 3.5 Å of the site.", "In r²SCAN this form's highest filled level lies over the conduction edge or within 0.3 eV of it, so in a larger cell the band may take its electrons.", "Its H is bonded as at charge +1, and metals nearby trap the two further electrons. Except in Ga-rich films with no In, such forms nearly always lie over their site's form at +1 in HSE06, even with the Fermi level at the conduction edge.", "The film doesn't go back once this defect is undone, so its changes include a lasting rearrangement."], "nuclei": [{"nucleus": "²H of atom 161", "is": "a hydroxyl's H", "neighbours_(and_how_many_O_each_metal_has)": "nearest O at 1.025 and 1.49 Å; its O has Ga at 1.99 Å (4 O), In at 2.25 Å (5 O), In at 2.30 Å (6 O)", "C_Q_MHz": {"r²SCAN": 0.141, "LAK": 0.137, "HSE06": 0.141}, "η": {"r²SCAN": 0.12, "LAK": 0.13, "HSE06": 0.12}}, {"nucleus": "¹⁷O of atom 98", "is": "a hydroxyl's O", "neighbours_(and_how_many_O_each_metal_has)": "Ga at 1.99 Å (4 O), In at 2.25 Å (5 O), In at 2.30 Å (6 O); H at 1.025 Å", "from_the_defect_Å": 1.02, "in_the_perfect_film": "Ga at 1.89 Å (4 O), In at 2.20 Å (5 O), In at 2.23 Å (6 O), In at 2.35 Å (5 O)", "moved_from_there_Å": 0.37, "in_the_perfect_film_in_r²SCAN": {"C_Q_MHz": 2.96, "η": 0.52}, "C_Q_MHz": {"r²SCAN": -3.19, "LAK": -3.34, "HSE06": -3.22}, "η": {"r²SCAN": 0.8, "LAK": 0.73, "HSE06": 0.83}}, {"nucleus": "¹¹⁵In of atom 0", "is": "a metal with a share of the trapped electrons", "neighbours": "O at 2.16, 2.25, 2.28 and 2.31 Å; nearest metal Zn at 3.08 Å", "from_the_defect_Å": 3.91, "in_the_perfect_film": "O at 2.11, 2.12, 2.18, 2.21 and 2.26 Å; nearest metal Ga at 3.14 Å", "moved_from_there_Å": 1.33, "s_electrons_gained_in_r²SCAN": 0.22, "in_the_perfect_film_in_r²SCAN": {"C_Q_MHz": 247, "η": 0.57}, "C_Q_MHz": {"r²SCAN": 206, "LAK": 197, "HSE06": 213}, "η": {"r²SCAN": 0.49, "LAK": 0.58, "HSE06": 0.55}}], "other_atoms_within_4_Å": {"columns": "the atom (and its neighbours), its distance from the defect in Å, C_Q in MHz in the perfect film in r²SCAN, the same here in r²SCAN, LAK and HSE06, and η here in r²SCAN", "rows": ["O 138 (In3) 1.49 4.54 -2.97 -2.73 -3.15 0.95", "In 9 (4 O, was 5 O) 2.59 -226 -160 -159 -167 0.97", "In 13 (5 O) 2.72 -142 270 265 284 0.68", "Ga 39 (4 O) 2.72 27.0 32.6 32.7 33.8 0.28", "In 7 (6 O) 2.80 -200 -314 -312 -334 0.33", "O 140 (In2Ga) 2.91 4.86 4.68 4.35 4.94 0.33", "In 12 (5 O) 2.98 191 -166 -164 -173 0.66", "O 157 (InGaZn) 2.98 -3.43 3.11 2.83 3.24 0.91", "In 18 (5 O) 3.23 273 -209 -206 -218 0.69", "O 74 (In2Ga) 3.25 4.68 -4.43 -4.10 -4.79 0.87", "O 76 (In2Ga) 3.26 4.59 4.53 4.18 4.76 0.17", "O 79 (In2Zn, was In2GaZn) 3.42 -1.96 4.50 4.18 4.72 0.66", "O 91 (InGaZn) 3.58 5.52 6.03 5.56 6.29 0.66", "O 112 (In3Zn, was In2Zn) 3.62 5.43 -2.60 -2.47 -2.85 0.43", "O 111 (InGa2) 3.67 5.31 5.25 4.91 5.48 0.64", "O 119 (In3Zn) 3.76 -2.93 -3.09 -2.84 -3.22 0.68", "O 152 (In2Zn2, was In2Zn) 3.90 4.80 3.47 3.22 3.69 0.44", "O 78 (In2Zn) 3.95 5.27 4.80 4.41 5.06 0.68", "O 135 (In4) 3.98 -2.82 -2.40 -2.26 -2.61 0.71"]}, "run_times": ["r²SCAN ground state, with core levels and field gradients, in VASP, 2 runs (161 to 162 atoms): 564 to 581 s each on 16 vCPUs (AMD EPYC, Intel Xeon).", "LAK ground state, with core levels and field gradients, in VASP (162 atoms): 800 s on 16 vCPUs (AMD EPYC).", "HSE06 ground state, with core levels and field gradients, in VASP (162 atoms): 3,413 s on 16 vCPUs (Intel Xeon)."]}